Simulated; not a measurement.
{"formula": "SrIrGe2Si", "space_group": "I4mm", "property": "electric field gradients and quadrupole couplings", "method": {"name": "r²SCAN", "program": "dft", "known_error": "These runs use's own PAW data, which differ from the ground state's."}, "notes": ["The gradients are for atoms at rest. Vzz is the tensor's principal value of largest size. A coupling is the size of eQVzz/h, for the isotope's tabulated quadrupole moment Q (Stone, IAEA, INDC(NDS)-0833, 2021).", "Spin–orbit coupling is left out, which can move the gradients at and beside Ir. In our tests it moved some heavy elements' by next to nothing, and Bi's in Bi₂Se₃ by over half."], "caution": "Some of these results are doubtful; see the notes after them.", "structure": {"cell": {"a": 4.443, "c": 9.923}, "sites": [["Sr", "2a", 0, 0, 0], ["Ir", "2a", 0, 0, 0.3571], ["Ge", "4b", 0, 0.5, 0.2451], ["Si", "2a", 0, 0, 0.59]], "relaxed_in": "r²SCAN", "starting_structure": "a calculated one from the Open Quantum Materials Database"}, "values": {"sites": {"Sr": {"Vzz_1e21_V_per_m2": 2.33, "asymmetry": 0.0, "isotope": "87Sr", "quadrupole_coupling_size_MHz": 17.2, "highest_NQR_line_MHz": 2.87}, "Ir": {"Vzz_1e21_V_per_m2": -3.42, "asymmetry": 0.0, "Vzz_axis": "along c (towards a neighbouring Si)", "isotope": "191Ir", "quadrupole_coupling_size_MHz": 67.4, "highest_NQR_line_MHz": 33.7}, "Ge": {"Vzz_1e21_V_per_m2": 15.9, "asymmetry": 0.12, "isotope": "73Ge", "quadrupole_coupling_size_MHz": 75.6, "highest_NQR_line_MHz": 12.6}, "Si": {"Vzz_1e21_V_per_m2": -4.49, "asymmetry": 0.0}}}, "ground_state": {"method": "r²SCAN", "program": "dft", "energy_above_hull_meV_per_atom": 69, "magnetic_order": "none"}, "notes_on_the_results": {"notes": ["At Ir, a coarser mesh of k-points changes the gradient by 8%.", "By Löwdin's projections in the DFT code, Ir's d orbitals hold 8.11 electrons, and dxy + dx²−y² − (dxz + dyz)/2 − dz² is −0.04, with z along the axis of Vzz. These counts move charge from anions to cations, so they compare only between sites with like neighbours, and to about 0.03 electron. A positive imbalance makes Vzz more positive, but uneven p orbitals, which aren't counted, often outweigh it.", "The gradient at Ir is less sure than the known error says.", "At Sr, Ge and Si, a coarser mesh of k-points may change the gradient by up to a quarter, or by 0.04 × 10²¹ V/m² where it is small."]}, "run_times": {"this_property": ["r²SCAN single point with electric field gradients (5 atoms, 4,000 k-points): 91 s on 4 vCPUs (Intel Xeon).", "r²SCAN single point with electric field gradients on a coarser k-mesh as a check (5 atoms, 2,025 k-points): 57 s on 4 vCPUs (Intel Xeon).", "r²SCAN single point (5 atoms, 864 k-points): 18 s on 4 vCPUs (AMD EPYC).", "Together these used 11 vCPU-minutes."]}}